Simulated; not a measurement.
{"material": "Zr2SnC", "space_group": "P6_3/mmc (194)", "method": "Plane-wave PAW DFT in our DFT code, on a perfect, fully ordered crystal, which may really be disordered, or stable only at another pressure or temperature. The main method, r²SCAN, relaxed it at 0 K within its space group, and searched its primitive cell for a lower electronic or magnetic state. Its Fermi surface is in r²SCAN, PBEsol, LAK (the meta-GGA of Lebeda, Aschebrock and Kümmel), HSE06 and r²SCAN with spin–orbit coupling, all from that structure and any moments, with no further search. Spin–orbit coupling is left out unless it's named. The interpolated bands were cut into sheets at a row of energies, for a thermal mean at 295 K, and Chambers's formula was summed over the electrons' semiclassical orbits on them, without magnetic breakdown. Except in any section on phonons, the scattering isn't calculated. Every state is assumed to have either the same mean free path λ or the same relaxation time, whose size then cancels from the weak-field Hall coefficient. In r²SCAN with spin–orbit coupling the sheets are the program's coarser ones, since the run with the usual ones failed. The Hall tensors for assumed scattering in r²SCAN with spin–orbit coupling, at 295 K, and any bands' parts of them, come instead from further runs, in which our own code summed the weak-field limit of Chambers's formula over the sheets' triangles, with no orbits. Those sheets were cut at the usual accuracy, though in r²SCAN with spin–orbit coupling without the program's optional refinement.", "definitions": "The Hall tensor R is that of E = (R B) × J, and is negative for electrons. Its mean is a third of its trace. The Hall density is 1/|eR|, from that mean, and counts the carriers only for a single round pocket. ρλ is the resistivity times an equal path, and its mean is that of the mean conductivity. The Hall mobility is the size of the mean R over the mean resistivity, so in an anisotropic metal it mixes directions. It's left out where the anisotropy is extreme, or puts it above the mobility for every choice of axes. The ballistic conductance is per area of the named plane. x lies along a, y in the plane of a and b, and z at right angles to both.", "tests": "Our tests, as shares of a Hall tensor's largest component (or of 0.5e-10 m³/C, if that is more), for assumed scattering: in the main method, finer meshes and sheets moved about 4,000 metals' tensors at 0 K by a median 0.3%, about one in 100 by over 10%, and the worst by 56%. Our own sum over the triangles stands in for the orbits where the usual sheets failed, where ρλ differs over tenfold between directions, or where the tensors at 0 and 295 K lie very far apart. In PBEsol, VASP with BoltzTraP2 repeated 131 cells of up to 8 atoms within a median 2.5% for equal paths and 5% for equal times, though a tenth were over about 20% off, and the worst 73%. The finer settings moved the mean transverse magnetoresistance at 100 T nm by a median 0.3% of itself and up to 20%, where it's over 0.001%. HSE06's k-mesh is twice as coarse as the others', and neither it nor the phonons' meshes were tested.", "lab_check": "Our Hall coefficients missed their lab check, which was fixed beforehand for equal paths. In 15 nonmagnetic compounds at room temperature, two of them silicides and none an aluminide, the main method's differed from the measured ones by a median 59%, with one sign wrong, and 5 of 14 elements' signs were wrong too. For equal times the compounds' differed by 57%, with no sign wrong. With the phonons' own scattering they differed by 39%, with no sign wrong, in the 14 that gave a value. Most of the measurements are of films or were read off figures, and three doubtful ones were left out. Other studies of three of our worst misses, which we looked for only afterwards, differ from those used by up to tenfold and lie nearer to ours, so these figures may overstate our errors up to twofold.", "series": ["Crystals in P6_3/mmc with 2 C, 2 Sn and 4 X in the primitive cell: Hall coefficients", "Crystals in P6_3/mmc with 2 C, 4 Zr and 2 X in the primitive cell: Hall coefficients"], "doubts": ["Some of these results are doubtful; see the notes after them."], "with_the_phonons'_scattering": {"method": "The linearised Boltzmann equation was solved at 295 K, at each functional's own 0 K lattice and without spin–orbit coupling, with harmonic phonons and their couplings from density-functional perturbation theory. It leaves out thermal expansion, anharmonicity, defects and all other scattering. The mean free path is ρλ over the resistivity, averaged over three axes.", "by_method": {"r²SCAN": {"Hall_coefficient_1e-10_m3_C": {"field along a": -2.14, "field along c": 0.086, "mean": -1.4}, "resistivity_uohm_cm": {"along a": 14.4, "along c": 29.7, "mean": 17.4}, "mean_free_path_nm": 8.39, "Hall_mobility_cm2_V_s": 8.0, "cell_lengths_A": [3.377, 3.377, 14.653]}}, "the_resistivity's_lab_check": "This method missed its lab check. At room temperature the main method differed from the measured phonon-limited resistivities of 10 compounds by a factor of 1.6 on average (7 too low). Studies of one compound can differ by 70%. It differed from 16 less certain values, most of which include defects' resistance, by a factor of 1.9 on average (15 too low)."}, "Hall_coefficient_at_295_K_for_assumed_scattering_1e-10_m3_C": {"r²SCAN": {"equal_mean_free_paths": {"field along a": -1.89, "field along c": -1.46, "mean": -1.75}, "equal_relaxation_times": {"field along a": -4.08, "field along c": -1.07, "mean": -3.08}}, "PBEsol": {"equal_mean_free_paths": {"field along a": -1.96, "field along c": -1.67, "mean": -1.86}, "equal_relaxation_times": {"field along a": -4.36, "field along c": -1.26, "mean": -3.33}}, "LAK": {"equal_mean_free_paths": {"field along a": -1.68, "field along c": -1.45, "mean": -1.6}, "equal_relaxation_times": {"field along a": -3.9, "field along c": -1.03, "mean": -2.94}}, "HSE06": {"equal_mean_free_paths": {"field along a": -1.9, "field along c": -1.47, "mean": -1.76}, "equal_relaxation_times": {"field along a": -3.86, "field along c": -0.985, "mean": -2.9}}, "r²SCAN with spin–orbit coupling": {"equal_mean_free_paths": {"field along a": -2.3, "field along c": -1.49, "mean": -2.03}, "equal_relaxation_times": {"field along a": -4.15, "field along c": -1.09, "mean": -3.13}}}, "its_mean_for_equal_paths": {"sign": "All 5 methods with a value have it negative, though they share that assumption.", "range_across_methods_1e-10_m3_C": 0.43, "as_percent_of_their_mean_size": 24.0}, "from_that_mean": {"r²SCAN": {"sign": "as of electrons", "Hall_density_1e22_per_cm3": 3.57, "Hall_density_per_atom": 0.646, "Hall_mobility_for_each_nm_of_path_cm2_V_s": 1.19}, "PBEsol": {"sign": "as of electrons", "Hall_density_1e22_per_cm3": 3.35, "Hall_density_per_atom": 0.607, "Hall_mobility_for_each_nm_of_path_cm2_V_s": 1.24}, "LAK": {"sign": "as of electrons", "Hall_density_1e22_per_cm3": 3.89, "Hall_density_per_atom": 0.704, "Hall_mobility_for_each_nm_of_path_cm2_V_s": 1.09}, "HSE06": {"sign": "as of electrons", "Hall_density_1e22_per_cm3": 3.55, "Hall_density_per_atom": 0.642, "Hall_mobility_for_each_nm_of_path_cm2_V_s": 1.19}, "r²SCAN with spin–orbit coupling": {"sign": "as of electrons", "Hall_density_1e22_per_cm3": 3.08, "Hall_density_per_atom": 0.556, "Hall_mobility_for_each_nm_of_path_cm2_V_s": 1.36}}, "by_band_in_r²SCAN_for_equal_paths": {"about": "The bands near the Fermi level, upwards in energy, but for those with next to no part. Two that a screw axis sticks together on a face of the zone count as one.", "bands": [{"percent_of_the_conductivity": 14.7, "part_of_the_mean_Hall_coefficient_1e-10_m3_C": 0.452}, {"percent_of_the_conductivity": 24.5, "part_of_the_mean_Hall_coefficient_1e-10_m3_C": 0.82}, {"percent_of_the_conductivity": 60.7, "part_of_the_mean_Hall_coefficient_1e-10_m3_C": -3.0}, {"percent_of_the_conductivity": 0.0, "part_of_the_mean_Hall_coefficient_1e-10_m3_C": -0.015}]}, "magnetoresistance": {"about": "The rise of the resistivity in a field, in % and to no finer than 0.001, for equal paths. It depends only on the field times the path. A mean is over fields and currents along x, y and z. These values have no lab check.", "transverse_mean": {"r²SCAN": {"100 T nm": 0.74, "1000 T nm": 25.0}, "PBEsol": {"100 T nm": 0.83, "1000 T nm": 26.0}, "LAK": {"100 T nm": 0.68, "1000 T nm": 24.0}, "HSE06": {"100 T nm": 0.72, "1000 T nm": 25.0}, "r²SCAN with spin–orbit coupling": {"100 T nm": 1.9, "1000 T nm": 46.0}}, "longitudinal_mean": {"r²SCAN": {"100 T nm": 0.32, "1000 T nm": 7.5}, "PBEsol": {"100 T nm": 0.35, "1000 T nm": 7.9}, "LAK": {"100 T nm": 0.29, "1000 T nm": 7.0}, "HSE06": {"100 T nm": 0.31, "1000 T nm": 7.3}, "r²SCAN with spin–orbit coupling": {"100 T nm": 0.29, "1000 T nm": 6.2}}, "in_r²SCAN_at_100_T_nm": {"field along x": {"current along x": 0.27, "current along y": 0.43, "current along z": 0.92}, "field along y": {"current along x": 0.44, "current along y": 0.27, "current along z": 0.92}, "field along z": {"current along x": 0.86, "current along y": 0.86, "current along z": 0.42}}}, "Fermi_surface": {"r²SCAN": {"rho_lambda_1e-16_ohm_m2": {"along a": 12.4, "along c": 23.6, "mean": 14.8}, "mean_speed_1e5_m_s": 7.23, "ballistic_conductance_1e15_S_m2": {"(0001)": 0.349, "(10-10)": 0.55, "(11-20)": 0.555, "(10-11)": 0.551}}, "PBEsol": {"rho_lambda_1e-16_ohm_m2": {"along a": 12.8, "along c": 22.5, "mean": 15.0}, "mean_speed_1e5_m_s": 6.66, "ballistic_conductance_1e15_S_m2": {"(0001)": 0.357, "(10-10)": 0.537, "(11-20)": 0.54, "(10-11)": 0.539}}, "LAK": {"rho_lambda_1e-16_ohm_m2": {"along a": 12.3, "along c": 23.6, "mean": 14.7}, "mean_speed_1e5_m_s": 7.5, "ballistic_conductance_1e15_S_m2": {"(0001)": 0.348, "(10-10)": 0.554, "(11-20)": 0.559, "(10-11)": 0.555}}, "HSE06": {"rho_lambda_1e-16_ohm_m2": {"along a": 12.4, "along c": 23.9, "mean": 14.8}, "mean_speed_1e5_m_s": 8.19, "ballistic_conductance_1e15_S_m2": {"(0001)": 0.344, "(10-10)": 0.549, "(11-20)": 0.553, "(10-11)": 0.55}}, "r²SCAN with spin–orbit coupling": {"rho_lambda_1e-16_ohm_m2": {"along a": 12.4, "along c": 25.2, "mean": 14.9}, "mean_speed_1e5_m_s": 7.11, "ballistic_conductance_1e15_S_m2": {"(0001)": 0.327, "(10-10)": 0.549, "(11-20)": 0.553, "(10-11)": 0.548}}}, "at_0_K": {"Hall_coefficient_1e-10_m3_C": {"r²SCAN": {"equal_mean_free_paths": {"field along a": -1.97, "field along c": -1.41, "mean": -1.78}, "equal_relaxation_times": {"field along a": -4.07, "field along c": -1.03, "mean": -3.06}}}, "largest_change_of_a_component_with_finer_meshes_and_sheets_in_r²SCAN": {"equal_mean_free_paths": {"1e-10_m3_C": 0.002, "percent_of_the_largest_component": 0.1}, "equal_relaxation_times": {"1e-10_m3_C": 0.006, "percent_of_the_largest_component": 0.2}}}, "copper_calculated_likewise": {"Hall_coefficient_at_295_K_1e-10_m3_C": {"with_the_phonons'_scattering": {"r²SCAN": -0.399, "PBEsol": -0.389, "RPBE": -0.477}, "equal_mean_free_paths": {"r²SCAN": -0.357, "PBEsol": -0.358, "LAK": -0.35, "HSE06": -0.375}, "equal_relaxation_times": {"r²SCAN": -0.452, "PBEsol": -0.453, "LAK": -0.444, "HSE06": -0.472}}, "transverse_magnetoresistance_at_100_T_nm_percent": {"r²SCAN": 0.027, "PBEsol": 0.027, "LAK": 0.027, "HSE06": 0.028}}, "structure_in_r²SCAN": {"conventional_cell": {"lengths_A": [3.3766, 3.3766, 14.6533], "angles_deg": [90.0, 90.0, 120.0]}, "primitive_vectors_A": [[3.3766, 0.0, 0.0], [-1.6883, 2.9242, 0.0], [0.0, 0.0, 14.6533]], "fractional_sites": [["Zr", 0.3333, 0.6667, 0.5851], ["Zr", 0.6667, 0.3333, 0.0851], ["Zr", 0.6667, 0.3333, 0.4149], ["Zr", 0.3333, 0.6667, 0.9149], ["Sn", 0.3333, 0.6667, 0.25], ["Sn", 0.6667, 0.3333, 0.75], ["C", 0.0, 0.0, 0.0], ["C", 0.0, 0.0, 0.5]]}, "notes_on_the_results": {"doubts": ["For a field along at least one axis, the Hall coefficient's sign depends on the scattering."]}, "run_times": ["r²SCAN relaxation of the crystal, with a search for lower electronic states, in our DFT code (8 atoms): 99 s on 32 vCPUs (AMD EPYC 9755).", "r²SCAN Fermi sheets at 295 K, with their orbits in a magnetic field, in our DFT code (8 atoms): 606 s on 16 vCPUs (Intel Xeon).", "r²SCAN Fermi sheets at 0 K, with their orbits in a magnetic field, in our DFT code, 2 runs (8 atoms): 30 to 34 s each on 16 vCPUs (AMD EPYC, Intel Xeon).", "PBEsol Fermi sheets at 295 K, with their orbits in a magnetic field, in our DFT code (8 atoms): 175 s on 16 vCPUs (AMD EPYC).", "LAK Fermi sheets at 295 K, with their orbits in a magnetic field, in our DFT code (8 atoms): 137 s on 16 vCPUs (AMD EPYC).", "HSE06 Fermi sheets at 295 K, with their orbits in a magnetic field, in our DFT code (8 atoms): 218 s on 16 vCPUs (Intel Xeon).", "r²SCAN with spin–orbit coupling Fermi sheets at 295 K, with their orbits in a magnetic field, in our DFT code, in which at least one calculation stopped for want of memory: 95 s on 16 vCPUs (Intel Xeon).", "r²SCAN with spin–orbit coupling Fermi sheets at 295 K, with their orbits in a magnetic field, in our DFT code (8 atoms): 65 s on 16 vCPUs (Intel Xeon).", "r²SCAN phonons and their Hall coefficient, in our DFT code (8 atoms): 2,043 s on 32 vCPUs (Intel Xeon).", "r²SCAN with spin–orbit coupling Fermi sheets at 295 K, for the sum over their triangles, in our DFT code (8 atoms): 106 s on 16 vCPUs (Intel Xeon)."]}